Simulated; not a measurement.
{"formula": "KSbF6", "space_group": "Ia-3", "property": "relaxed structure and formation energy", "method": {"name": "r²SCAN", "program": "dft", "known_error": "On oxides and halides in our tests, it missed measured formation enthalpies by 0.07 eV per atom and volumes by 1% on average. Its competing phases and elements may have used any of our builds. Put on one zero, their energies agreed within 0.13 meV per atom in nine of ten, but about one magnetic run in fifty ended in another state."}, "notes": ["A learned potential took the relaxation's first steps, and DFT finished it. No distortion of lower symmetry was looked for, except any that an order of spins or orbitals brings, so the crystal may be unstable against one.", "The values with spin–orbit coupling rest on a further run, with no atom moved. All the others leave it out.", "The hull is built from a list of measured and predicted phases of these elements, in the same method. Most of those were relaxed by a learned potential and then loosely by DFT, which in a few left the potential's cell as it was.", "The formation energy is relative to bcc K, rhombohedral Sb and F₂ molecules.", "The gap of a halide in r²SCAN is typically 25 to 35% too narrow, by our tests."], "values": {"formation_energy_eV_per_atom": -2.775, "energy_above_hull_meV_per_atom": 0, "cohesive_energy_eV_per_atom": 3.86, "band_gap_eV": 6.31, "gap_is_direct": false, "least_direct_gap_eV": 6.38, "density_g_per_cm3": 3.49, "volume_Å3_per_atom": 16.32, "magnetic_order": "none", "formation_energy_with_spin_orbit_eV_per_atom": -2.77, "band_gap_with_spin_orbit_eV": 6.31, "least_direct_gap_with_spin_orbit_eV": 6.38, "dimensions_of_bonding": 3, "is_polar": false, "nearest_neighbours_Å": {"Sb–F": 1.89, "K–F": 2.66}, "neighbours": {"K": "6 F at 2.66 Å", "Sb": "6 F at 1.89 Å [SbF₆ octahedron]", "F": "1 Sb at 1.89 Å and 1 K at 2.66 Å"}, "lowest_mixture_of_other_formulas": [{"formula": "SbF5", "space_group": "I4/m", "share_of_atoms": 0.75, "formation_energy_eV_per_atom": -2.399, "structure_is_by_analogy": true}, {"formula": "KF", "space_group": "Fm-3m", "share_of_atoms": 0.25, "formation_energy_eV_per_atom": -2.929, "structure_is_from": "the Materials Project"}], "energy_above_that_mixture_meV_per_atom": -244}, "measured": ["Measured: density 3.457 g/cm³ (cubic)."], "structure": {"cell": {"a": 10.147}, "sites": [["K", "8a", 0, 0, 0], ["Sb", "8b", 0.25, 0.25, 0.25], ["F", "48e", 0.109, 0.1426, 0.3088]], "relaxed_in": "r²SCAN", "before_relaxation": {"source": "a calculated one from the Materials Project", "space_group": "Ia-3", "cell": {"a": 10.095}, "sites": [["K", "8a", 0, 0, 0], ["Sb", "8b", 0.25, 0.25, 0.25], ["F", "48e", 0.1085, 0.1417, 0.3091]]}}, "notes_on_the_results": {"notes": ["Another structure of this formula, one built by analogy with a form of RbSbF₆, in space group R-3, lies 2 meV per atom below the crystal, which counts as a tie, and its volume is about 9% smaller.", "The relaxed crystal is itself among the listed phases, one from the Materials Project, and the Materials Project or the COD lists a sample in its space group.", "No moments survive from a start with parallel spins.", "The band gap is indirect, from H to Γ. The least direct gap lies at Γ."]}, "run_times": {"relaxation_and_ground_state": ["The learned potential PET-MAD, first guess at the structure, which DFT may not use (32 atoms): 12 s on 4 vCPUs (AMD EPYC).", "r²SCAN single point, 2 runs (32 atoms, 3×3×3 k-mesh): 10 s and 16 s (spin-polarised) on 4 vCPUs (AMD EPYC).", "r²SCAN single point (32 atoms, 5×5×5 k-mesh): 8 s on 16 vCPUs (AMD EPYC).", "r²SCAN relaxation (32 atoms, 3×3×3 k-mesh, 5 steps): 9 s on 16 vCPUs (AMD EPYC).", "r²SCAN single point with band energies, 2 runs (32 atoms, 3×3×3 k-mesh): 9 s (bands at 14 k-points) and 11 s (bands at 25 k-points) on 16 vCPUs (AMD EPYC).", "r²SCAN+SOC single point with band energies (32 atoms, 3×3×3 k-mesh, bands at 9 k-points): 16 s on 16 vCPUs (AMD EPYC).", "Together these used 17 vCPU-minutes."]}}